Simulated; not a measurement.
{"formula": "Pt6ZnAl", "space_group": "P4/mmm", "property": "electric field gradients and quadrupole couplings", "method": {"name": "r²SCAN", "program": "dft", "known_error": "These runs use's own PAW data, which differ from the ground state's."}, "notes": ["The gradients are for atoms at rest. Vzz is the tensor's principal value of largest size. A coupling is the size of eQVzz/h, for the isotope's tabulated quadrupole moment Q (Stone, IAEA, INDC(NDS)-0833, 2021). A site's number counts its element's sites in the structure's order.", "Spin–orbit coupling is left out, which can move the gradients at and beside Pt. In our tests it moved some heavy elements' by next to nothing, and Bi's in Bi₂Se₃ by over half."], "caution": "Some of these results are doubtful; see the notes after them.", "structure": {"cell": {"a": 3.895, "c": 7.773}, "sites": [["Pt", "1a", 0, 0, 0], ["Pt", "1b", 0, 0, 0.5], ["Pt", "4i", 0, 0.5, 0.2528], ["Zn", "1c", 0.5, 0.5, 0], ["Al", "1d", 0.5, 0.5, 0.5]], "relaxed_in": "r²SCAN", "starting_structure": "a calculated one from the Alexandria database"}, "values": {"sites": {"Pt1": {"Vzz_1e21_V_per_m2": -7.22, "asymmetry": 0.0, "Vzz_axis": "along c"}, "Pt2": {"Vzz_1e21_V_per_m2": -11.2, "asymmetry": 0.0, "Vzz_axis": "along c"}, "Pt3": {"Vzz_1e21_V_per_m2": -9.47, "asymmetry": 0.03, "Vzz_axis": "at right angles to c"}, "Zn": {"Vzz_1e21_V_per_m2": 0.57, "asymmetry": 0.0, "isotope": "67Zn", "quadrupole_coupling_size_MHz": 1.69, "highest_NQR_line_MHz": 0.508}, "Al": {"Vzz_1e21_V_per_m2": -0.23, "asymmetry": 0.0, "isotope": "27Al", "quadrupole_coupling_size_MHz": 0.809, "highest_NQR_line_MHz": 0.243}}}, "ground_state": {"method": "r²SCAN", "program": "dft", "energy_above_hull_meV_per_atom": 7, "magnetic_order": "none"}, "notes_on_the_results": {"notes": ["By Löwdin's projections in the DFT code, Pt1's d orbitals hold 9.05 electrons, and dxy + dx²−y² − (dxz + dyz)/2 − dz² is +0.12, with z along the axis of Vzz; Pt2's d orbitals hold 8.96 electrons, and dxy + dx²−y² − (dxz + dyz)/2 − dz² is +0.06, with z along the axis of Vzz; Pt3's d orbitals hold 9.00 electrons, and dxy + dx²−y² − (dxz + dyz)/2 − dz² is +0.09, with z along the axis of Vzz. These counts move charge from anions to cations, so they compare only between sites with like neighbours, and to about 0.03 electron. A positive imbalance makes Vzz more positive, but uneven p orbitals, which aren't counted, often outweigh it.", "The gradient at Pt1, Pt2 and Pt3 is what is left of large parts that cancel.", "At Zn and Al, a coarser mesh of k-points may change the gradient by up to a quarter, or by 0.04 × 10²¹ V/m² where it is small.", "We haven't compared a gradient at Pt1, Pt2 and Pt3 with measurement, so the known error doesn't cover it."]}, "run_times": {"this_property": ["r²SCAN single point with electric field gradients (8 atoms, 3,388 k-points): 63 s on 4 vCPUs (Intel Xeon).", "r²SCAN single point with electric field gradients on a coarser k-mesh as a check (8 atoms, 1,536 k-points): 48 s on 4 vCPUs (Intel Xeon).", "r²SCAN single point (8 atoms, 810 k-points): 24 s on 4 vCPUs (AMD EPYC).", "Together these used 9.0 vCPU-minutes."]}}